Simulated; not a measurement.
{"material": "amorphous B₂O₃ on InAs", "family": "amorphous insulators on silicon, germanium and other cubic channels", "design": {"channel": "InAs", "host": "B", "guest": null, "share": 0.2, "nitrogen": 0}, "what": "one periodic stack of amorphous B₂O₃ and InAs(001), with two interfaces", "formula": "In48As40B78O129", "method": "A stack is periodic, with two abrupt interfaces on InAs(001), and has no native oxide, interlayer, hydrogen or fixed charge. Both of the channel's faces end in In. The insulator has just enough extra anions to take the electrons of the faces' cut bonds. The insulator was melted and quenched between the faces by the learned potential PET-MAD, with every mass set to 25 u, under restraints that keep the channel whole, its back bonds free of anions, the anions apart and the film unpolarised. Then r²SCAN relaxed it for up to about eight steps at one k-point, with the channel's inner planes held, and lined up the two sides by the potentials at their atoms. The insulator's edges are medians over 6 cells of the glass alone, which PET-MAD quenched and r²SCAN relaxed. They are from PBE0 with 1/ε∞ of exact exchange, in one snapshot of PET-MAD's zero-point and 300 K vibrations. The channel's edges are HSE06's at r²SCAN's lattice, with the valence edge raised as spin–orbit coupling raises r²SCAN's. The code is our DFT code, but for the channel's lattice and spin–orbit shift and the glass's ε∞, which are VASP's.", "check_against_measurements": {"summary": "This method failed its check, against internal photoemission from one group on 12 channels and photoemission from seven groups on silicon. Between channels, a change in the insulator's conduction edge over the channel's valence edge was 0.68 eV off (root mean square), where 0.5 was allowed and predicting no change gives 0.70. A change of insulator was 0.69 eV off for electrons, against 0.64, and 0.87 for holes, against 0.92. Without silica, both were about twice as far off as predicting no change. Against internal photoemission, the conduction edges of insulators other than silica lay 0.5 eV too low on silicon, on average, and 0.5 eV too high on germanium. Barriers for holes were 0.7 eV too high on average, and Al₂O₃'s and HfO₂'s on silicon 0.9 to 2.3 eV too high. Nine of the alloy channels weren't compared, SiGe among them. The channel's gap, which the barrier for electrons subtracts, is unchecked, as are the density, the permittivity and the bonds.", "properties": {}}, "caveats": ["The potential feels no long-range field, and it sets where the ions near the interface end up, and so the interface's dipole. Melting eight pairs again in r²SCAN moved their mean barriers by up to 0.7 eV, and the standard errors leave that out.", "A stack has a gap if r²SCAN gives it over 0.3 eV at its one k-point. The others are averaged in, and the mean is unsound if they are the majority.", "By our own rule, a cell is partly crystallised if its cations' strongest Bragg peak is over half a perfect crystal's. Glassy ones have 0.15 to 0.4 of it, and some lie between.", "The hybrid's gaps of these glasses can miss those of real films by about 2 eV either way. Silica's is 9.9 eV against a measured 8.9 (Afanas'ev and Stesmans, 2000)."], "this_stack": {"electron_barrier_ev": 6.012, "hole_barrier_ev": 4.135, "r2scan_gap_at_one_k_point_ev": 1.352}, "mean_of_all_stacks": {"electron_barrier_ev": 5.715, "hole_barrier_ev": 4.433, "percent_with_a_gap": 90.0}, "partly_crystallised": false, "strongest_bragg_peak_of_the_cations": 0.132, "mean_atom_of_the_channel_faces": {"bonds_to_insulator_anions": 2.375, "bonds_to_insulator_cations": 0.062, "bonds_along_the_face": 0.0, "share_with_under_four_bonds": 0.0}, "largest_force_left_ev_angstrom": 0.141, "quench_ps": 14.1, "structure_from_learned_potential": {"lattice_angstrom": [[12.219, 0.0, 0.0], [0.0, 12.219, 0.0], [0.0, 0.0, 35.423]], "sites_fractional": [["In", 0.0168, 0.9939, 0.4285], ["In", 0.2372, 0.2351, 0.4292], ["In", 0.0323, 0.5216, 0.4296], ["In", 0.2326, 0.7395, 0.4249], ["In", 0.5258, 0.0031, 0.4366], ["In", 0.7423, 0.242, 0.4259], ["In", 0.4647, 0.4837, 0.4297], ["In", 0.7835, 0.7567, 0.4325], ["As", 0.1262, 0.3715, 0.3868], ["As", 0.3814, 0.1137, 0.3927], ["As", 0.1271, 0.8761, 0.3804], ["As", 0.3699, 0.6235, 0.3856], ["As", 0.6141, 0.3757, 0.3888], ["As", 0.8764, 0.1176, 0.3883], ["As", 0.6371, 0.873, 0.3918], ["As", 0.8784, 0.6171, 0.387], ["In", 0.9974, 0.2477, 0.3448], ["In", 0.2559, 0.0038, 0.3438], ["In", 0.9963, 0.747, 0.3436], ["In", 0.248, 0.4976, 0.3431], ["In", 0.4958, 0.245, 0.3457], ["In", 0.7488, 0.9986, 0.3444], ["In", 0.504, 0.7524, 0.3464], ["In", 0.7457, 0.498, 0.3451], ["As", 0.125, 0.125, 0.3018], ["As", 0.375, 0.375, 0.3018], ["As", 0.125, 0.625, 0.3018], ["As", 0.375, 0.875, 0.3018], ["As", 0.625, 0.125, 0.3018], ["As", 0.875, 0.375, 0.3018], ["As", 0.625, 0.625, 0.3018], ["As", 0.875, 0.875, 0.3018], ["In", 0.0, 0.0, 0.2587], ["In", 0.25, 0.25, 0.2587], ["In", 0.0, 0.5, 0.2587], ["In", 0.25, 0.75, 0.2587], ["In", 0.5, 0.0, 0.2587], ["In", 0.75, 0.25, 0.2587], ["In", 0.5, 0.5, 0.2587], ["In", 0.75, 0.75, 0.2587], ["As", 0.125, 0.375, 0.2156], ["As", 0.375, 0.125, 0.2156], ["As", 0.125, 0.875, 0.2156], ["As", 0.375, 0.625, 0.2156], ["As", 0.625, 0.375, 0.2156], ["As", 0.875, 0.125, 0.2156], ["As", 0.625, 0.875, 0.2156], ["As", 0.875, 0.625, 0.2156], ["In", 0.0, 0.25, 0.1725], ["In", 0.25, 0.0, 0.1725], ["In", 0.0, 0.75, 0.1725], ["In", 0.25, 0.5, 0.1725], ["In", 0.5, 0.25, 0.1725], ["In", 0.75, 0.0, 0.1725], ["In", 0.5, 0.75, 0.1725], ["In", 0.75, 0.5, 0.1725], ["As", 0.125, 0.125, 0.1293], ["As", 0.375, 0.375, 0.1293], ["As", 0.125, 0.625, 0.1293], ["As", 0.375, 0.875, 0.1293], ["As", 0.625, 0.125, 0.1293], ["As", 0.875, 0.375, 0.1293], ["As", 0.625, 0.625, 0.1293], ["As", 0.875, 0.875, 0.1293], ["In", 0.0007, 0.9969, 0.0856], ["In", 0.2523, 0.2457, 0.0877], ["In", 0.0015, 0.4988, 0.0864], ["In", 0.2579, 0.7472, 0.0868], ["In", 0.504, 0.9937, 0.0861], ["In", 0.7529, 0.2488, 0.0869], ["In", 0.5049, 0.499, 0.086], ["In", 0.7554, 0.7501, 0.0848], ["As", 0.1231, 0.3657, 0.046], ["As", 0.3728, 0.1162, 0.0461], ["As", 0.1284, 0.8649, 0.0456], ["As", 0.3942, 0.6331, 0.0408], ["As", 0.6354, 0.3779, 0.0431], ["As", 0.8779, 0.1291, 0.0423], ["As", 0.6337, 0.8766, 0.0386], ["As", 0.8888, 0.63, 0.0413], ["In", 0.0025, 0.2504, 0.9973], ["In", 0.2389, 0.997, 0.0028], ["In", 0.0414, 0.7247, 0.9968], ["In", 0.2564, 0.4958, 0.0117], ["In", 0.4922, 0.2539, 0.0091], ["In", 0.7337, 0.0351, 0.9992], ["In", 0.5491, 0.7229, 0.9937], ["In", 0.7695, 0.4976, 0.0003], ["B", 0.1439, 0.4468, 0.7364], ["O", 0.2434, 0.4058, 0.7493], ["O", 0.778, 0.0112, 0.945], ["O", 0.7065, 0.4387, 0.873], ["B", 0.3356, 0.8243, 0.7488], ["O", 0.0555, 0.4461, 0.9464], ["B", 0.0769, 0.6556, 0.8006], ["B", 0.8588, 0.4672, 0.5601], ["O", 0.1629, 0.5996, 0.7845], ["O", 0.279, 0.1499, 0.5281], ["O", 0.1405, 0.1211, 0.9843], ["B", 0.8359, 0.6671, 0.5807], ["B", 0.5293, 0.8415, 0.7311], ["O", 0.1436, 0.5127, 0.7045], ["B", 0.0399, 0.1498, 0.4839], ["O", 0.2022, 0.3047, 0.5561], ["B", 0.5536, 0.8176, 0.9162], ["O", 0.3561, 0.7943, 0.5706], ["O", 0.0164, 0.5997, 0.8269], ["O", 0.9343, 0.1251, 0.6256], ["O", 0.6569, 0.977, 0.53], ["O", 0.3453, 0.3255, 0.8581], ["O", 0.5667, 0.8758, 0.7654], ["O", 0.391, 0.5047, 0.5698], ["O", 0.2576, 0.7489, 0.7586], ["B", 0.7833, 0.2206, 0.8119], ["O", 0.0055, 0.8448, 0.6635], ["B", 0.7108, 0.3681, 0.6037], ["O", 0.8959, 0.5407, 0.4834], ["B", 0.7337, 0.0629, 0.915], ["O", 0.8284, 0.2459, 0.6862], ["O", 0.4856, 0.2426, 0.4819], ["B", 0.8102, 0.4769, 0.4722], ["B", 0.5315, 0.9195, 0.8564], ["O", 0.9324, 0.4035, 0.7001], ["B", 0.9089, 0.8231, 0.5391], ["O", 0.3773, 0.3659, 0.987], ["O", 0.8667, 0.1572, 0.7994], ["O", 0.8242, 0.774, 0.6569], ["B", 0.6034, 0.4582, 0.8867], ["O", 0.8343, 0.3657, 0.4617], ["O", 0.8442, 0.4235, 0.7598], ["B", 0.4258, 0.9633, 0.9491], ["O", 0.1488, 0.5845, 0.9101], ["O", 0.7934, 0.0883, 0.8836], ["B", 0.573, 0.8357, 0.6625], ["O", 0.0864, 0.9182, 0.896], ["B", 0.6398, 0.5998, 0.4719], ["B", 0.9456, 0.0173, 0.6173], ["B", 0.8907, 0.0248, 0.516], ["B", 0.3995, 0.4939, 0.6488], ["O", 0.5854, 0.527, 0.9159], ["B", 0.4632, 0.7706, 0.5609], ["B", 0.2781, 0.0378, 0.5306], ["O", 0.2529, 0.4605, 0.9508], ["O", 0.1878, 0.8769, 0.5823], ["O", 0.6232, 0.0928, 0.914], ["O", 0.4166, 0.386, 0.5199], ["O", 0.8709, 0.7694, 0.5701], ["B", 0.5793, 0.1858, 0.4885], ["B", 0.9634, 0.1291, 0.8167], ["O", 0.4515, 0.0739, 0.9461], ["O", 0.7462, 0.6404, 0.9113], ["B", 0.0014, 0.2145, 0.6246], ["B", 0.2299, 0.9465, 0.6655], ["O", 0.1731, 0.5694, 0.6414], ["B", 0.8988, 0.8538, 0.6515], ["O", 0.2428, 0.9888, 0.8681], ["O", 0.6817, 0.2112, 0.7965], ["O", 0.1625, 0.5635, 0.5751], ["O", 0.6037, 0.4005, 0.6069], ["O", 0.7591, 0.6596, 0.6084], ["O", 0.3221, 0.5022, 0.6771], ["B", 0.0735, 0.8415, 0.6937], ["O", 0.4273, 0.9502, 0.8653], ["O", 0.5306, 0.583, 0.4697], ["O", 0.0699, 0.5438, 0.5176], ["O", 0.5275, 0.2298, 0.6263], ["O", 0.0227, 0.3967, 0.4769], ["O", 0.165, 0.0861, 0.9186], ["O", 0.8703, 0.9478, 0.6328], ["B", 0.3424, 0.4619, 0.7513], ["B", 0.9492, 0.4546, 0.9551], ["O", 0.0156, 0.1963, 0.9426], ["B", 0.1631, 0.5353, 0.5375], ["B", 0.3075, 0.2244, 0.8493], ["O", 0.8065, 0.0997, 0.5187], ["O", 0.1155, 0.1251, 0.4523], ["O", 0.5105, 0.8896, 0.9423], ["B", 0.8418, 0.586, 0.9107], ["O", 0.9743, 0.7742, 0.5125], ["B", 0.9825, 0.479, 0.5069], ["B", 0.9385, 0.4166, 0.7384], ["B", 0.0821, 0.8287, 0.763], ["O", 0.3724, 0.1348, 0.8573], ["O", 0.4014, 0.3565, 0.9212], ["B", 0.3545, 0.4681, 0.5359], ["O", 0.0976, 0.8696, 0.4707], ["O", 0.4876, 0.8926, 0.6471], ["O", 0.9479, 0.2164, 0.4687], ["O", 0.9868, 0.2972, 0.6497], ["O", 0.5721, 0.067, 0.7703], ["O", 0.6307, 0.1409, 0.4563], ["B", 0.8964, 0.8174, 0.872], ["O", 0.6452, 0.4035, 0.7461], ["B", 0.8716, 0.0259, 0.8667], ["B", 0.1878, 0.2157, 0.5321], ["O", 0.8767, 0.9294, 0.535], ["O", 0.9437, 0.7956, 0.9068], ["B", 0.7376, 0.3952, 0.8389], ["O", 0.0434, 0.4216, 0.7532], ["B", 0.3433, 0.3922, 0.9509], ["B", 0.5398, 0.36, 0.7521], ["O", 0.6035, 0.1494, 0.9781], ["O", 0.181, 0.8753, 0.6901], ["B", 0.1441, 0.5246, 0.9451], ["B", 0.2547, 0.6392, 0.767], ["O", 0.2382, 0.0782, 0.7889], ["O", 0.0915, 0.2032, 0.5147], ["O", 0.4412, 0.3913, 0.6441], ["B", 0.1634, 0.9986, 0.895], ["B", 0.5607, 0.1585, 0.6536], ["O", 0.4974, 0.9627, 0.4909], ["B", 0.1462, 0.3113, 0.5892], ["B", 0.4212, 0.3637, 0.8829], ["O", 0.5188, 0.4003, 0.8703], ["B", 0.6975, 0.0785, 0.5243], ["B", 0.9967, 0.8253, 0.4793], ["O", 0.1559, 0.3992, 0.6123], ["O", 0.2072, 0.2184, 0.8327], ["O", 0.3316, 0.9251, 0.9623], ["O", 0.8885, 0.7362, 0.8462], ["O", 0.6892, 0.6983, 0.4749], ["B", 0.1647, 0.5111, 0.6086], ["B", 0.4376, 0.9844, 0.6615], ["O", 0.5802, 0.8437, 0.8803], ["B", 0.2308, 0.5916, 0.8867], ["O", 0.0626, 0.843, 0.9574], ["O", 0.0555, 0.762, 0.7925], ["O", 0.2113, 0.9794, 0.5075], ["B", 0.4156, 0.3286, 0.4873], ["B", 0.7381, 0.7388, 0.6349], ["O", 0.9177, 0.8516, 0.4526], ["O", 0.0834, 0.222, 0.5988], ["B", 0.1291, 0.9479, 0.6042], ["B", 0.5969, 0.1747, 0.7753], ["O", 0.426, 0.798, 0.7283], ["B", 0.5248, 0.3418, 0.6254], ["O", 0.3088, 0.6009, 0.8653], ["B", 0.1038, 0.1325, 0.9471], ["O", 0.4973, 0.6682, 0.5711], ["B", 0.2253, 0.977, 0.7733], ["O", 0.9616, 0.0731, 0.85], ["B", 0.3468, 0.0275, 0.8629], ["B", 0.9148, 0.3145, 0.6785], ["O", 0.4455, 0.4182, 0.7481], ["O", 0.1153, 0.6481, 0.4476], ["O", 0.9249, 0.4145, 0.5349], ["B", 0.5604, 0.1056, 0.9451], ["O", 0.1249, 0.9304, 0.7702], ["O", 0.4942, 0.0781, 0.6658], ["O", 0.3325, 0.9803, 0.6734], ["O", 0.5292, 0.2497, 0.7588], ["O", 0.7991, 0.3013, 0.8382], ["O", 0.1747, 0.9925, 0.636], ["O", 0.3396, 0.5733, 0.7578], ["O", 0.91, 0.5706, 0.8808], ["O", 0.6255, 0.1679, 0.5225], ["O", 0.6608, 0.1688, 0.6705], ["O", 0.3339, 0.9863, 0.5589], ["O", 0.0582, 0.1486, 0.7983], ["O", 0.6589, 0.6007, 0.9734], ["B", 0.0312, 0.8532, 0.9212], ["O", 0.7046, 0.5026, 0.4684], ["B", 0.1666, 0.1462, 0.807], ["O", 0.432, 0.5827, 0.628], ["O", 0.586, 0.9536, 0.8254], ["B", 0.4406, 0.5871, 0.5893], ["B", 0.2057, 0.894, 0.4832], ["B", 0.7459, 0.2352, 0.6609], ["O", 0.2598, 0.5049, 0.5197], ["O", 0.0396, 0.8044, 0.7279], ["O", 0.5738, 0.7182, 0.933], ["B", 0.5745, 0.9673, 0.7871], ["O", 0.5965, 0.8395, 0.7004], ["O", 0.6342, 0.7742, 0.6385], ["O", 0.5314, 0.8394, 0.5426], ["O", 0.775, 0.4128, 0.5768], ["O", 0.3535, 0.3596, 0.4561], ["O", 0.755, 0.2922, 0.6275], ["B", 0.9395, 0.3231, 0.4708], ["B", 0.6473, 0.6157, 0.9312], ["O", 0.855, 0.9167, 0.8637], ["O", 0.8765, 0.5385, 0.945], ["B", 0.213, 0.5269, 0.6746], ["B", 0.7338, 0.4227, 0.7693], ["B", 0.9372, 0.636, 0.851], ["O", 0.1428, 0.5966, 0.9786], ["O", 0.9827, 0.0454, 0.4944], ["O", 0.026, 0.9762, 0.594], ["O", 0.7092, 0.4478, 0.8065], ["B", 0.5577, 0.9276, 0.5206], ["O", 0.8978, 0.3857, 0.9805], ["O", 0.3206, 0.9291, 0.7611], ["B", 0.2946, 0.8855, 0.5707], ["O", 0.878, 0.5766, 0.5643], ["O", 0.2889, 0.843, 0.4668]]}, "structure_after_r2scan": {"lattice_angstrom": [[12.219, 0.0, 0.0], [0.0, 12.219, 0.0], [0.0, 0.0, 35.423]], "sites_fractional": [["In", 0.0089, 0.9929, 0.4302], ["In", 0.239, 0.2328, 0.433], ["In", 0.034, 0.5181, 0.4297], ["In", 0.2322, 0.738, 0.4253], ["In", 0.5219, 0.0059, 0.435], ["In", 0.7334, 0.242, 0.4245], ["In", 0.4577, 0.4764, 0.429], ["In", 0.7814, 0.7513, 0.4349], ["As", 0.1291, 0.3674, 0.3881], ["As", 0.3771, 0.1139, 0.3925], ["As", 0.1224, 0.8765, 0.3823], ["As", 0.3689, 0.6232, 0.3852], ["As", 0.6089, 0.376, 0.3869], ["As", 0.8709, 0.1166, 0.3886], ["As", 0.6377, 0.872, 0.3923], ["As", 0.8784, 0.6154, 0.3879], ["In", 0.9964, 0.2467, 0.3459], ["In", 0.2518, 0.001, 0.3444], ["In", 0.9948, 0.7459, 0.3442], ["In", 0.2463, 0.4963, 0.3436], ["In", 0.4928, 0.2427, 0.3452], ["In", 0.7469, 0.9966, 0.3444], ["In", 0.5047, 0.7526, 0.3469], ["In", 0.7458, 0.4986, 0.3453], ["As", 0.125, 0.125, 0.3018], ["As", 0.375, 0.375, 0.3018], ["As", 0.125, 0.625, 0.3018], ["As", 0.375, 0.875, 0.3018], ["As", 0.625, 0.125, 0.3018], ["As", 0.875, 0.375, 0.3018], ["As", 0.625, 0.625, 0.3018], ["As", 0.875, 0.875, 0.3018], ["In", 0.0, 0.0, 0.2587], ["In", 0.25, 0.25, 0.2587], ["In", 0.0, 0.5, 0.2587], ["In", 0.25, 0.75, 0.2587], ["In", 0.5, 0.0, 0.2587], ["In", 0.75, 0.25, 0.2587], ["In", 0.5, 0.5, 0.2587], ["In", 0.75, 0.75, 0.2587], ["As", 0.125, 0.375, 0.2156], ["As", 0.375, 0.125, 0.2156], ["As", 0.125, 0.875, 0.2156], ["As", 0.375, 0.625, 0.2156], ["As", 0.625, 0.375, 0.2156], ["As", 0.875, 0.125, 0.2156], ["As", 0.625, 0.875, 0.2156], ["As", 0.875, 0.625, 0.2156], ["In", 0.0, 0.25, 0.1725], ["In", 0.25, 0.0, 0.1725], ["In", 0.0, 0.75, 0.1725], ["In", 0.25, 0.5, 0.1725], ["In", 0.5, 0.25, 0.1725], ["In", 0.75, 0.0, 0.1725], ["In", 0.5, 0.75, 0.1725], ["In", 0.75, 0.5, 0.1725], ["As", 0.125, 0.125, 0.1293], ["As", 0.375, 0.375, 0.1293], ["As", 0.125, 0.625, 0.1293], ["As", 0.375, 0.875, 0.1293], ["As", 0.625, 0.125, 0.1293], ["As", 0.875, 0.375, 0.1293], ["As", 0.625, 0.625, 0.1293], ["As", 0.875, 0.875, 0.1293], ["In", 0.9974, 0.0013, 0.0865], ["In", 0.2548, 0.2422, 0.0867], ["In", 0.9985, 0.501, 0.0861], ["In", 0.2602, 0.7449, 0.0875], ["In", 0.4947, 0.0024, 0.0848], ["In", 0.7484, 0.2521, 0.0866], ["In", 0.5035, 0.4993, 0.086], ["In", 0.752, 0.7529, 0.0852], ["As", 0.1212, 0.3654, 0.0469], ["As", 0.3537, 0.1046, 0.0413], ["As", 0.1251, 0.8646, 0.0487], ["As", 0.391, 0.6332, 0.0408], ["As", 0.6255, 0.3746, 0.042], ["As", 0.8747, 0.1309, 0.0431], ["As", 0.6293, 0.8807, 0.0401], ["As", 0.8811, 0.6315, 0.0413], ["In", 0.9969, 0.2546, 0.9989], ["In", 0.1997, 0.9718, 0.9918], ["In", 0.0381, 0.7275, 0.9999], ["In", 0.2524, 0.4956, 0.0121], ["In", 0.4767, 0.2493, 0.0094], ["In", 0.7292, 0.0367, 0.0002], ["In", 0.5434, 0.7292, 0.9963], ["In", 0.7574, 0.4996, 0.001], ["B", 0.1225, 0.4576, 0.7383], ["O", 0.2228, 0.4142, 0.7491], ["O", 0.7791, 0.0194, 0.9462], ["O", 0.694, 0.4533, 0.8748], ["B", 0.3411, 0.8235, 0.7641], ["O", 0.0474, 0.4585, 0.9485], ["B", 0.07, 0.6555, 0.8062], ["B", 0.8209, 0.4965, 0.5578], ["O", 0.1518, 0.5989, 0.7881], ["O", 0.2703, 0.1608, 0.5127], ["O", 0.1178, 0.114, 0.9811], ["B", 0.8266, 0.6896, 0.5853], ["B", 0.5336, 0.8432, 0.7479], ["O", 0.1189, 0.5259, 0.7071], ["B", 0.0321, 0.1606, 0.4809], ["O", 0.1975, 0.274, 0.5608], ["B", 0.5501, 0.8394, 0.9208], ["O", 0.3709, 0.844, 0.5818], ["O", 0.0066, 0.5969, 0.8309], ["O", 0.9057, 0.1419, 0.6301], ["O", 0.6607, 0.9693, 0.5205], ["O", 0.3341, 0.3471, 0.8567], ["O", 0.5665, 0.8863, 0.7816], ["O", 0.3513, 0.5261, 0.5708], ["O", 0.2618, 0.7506, 0.7744], ["B", 0.7793, 0.2366, 0.8144], ["O", 0.0354, 0.8571, 0.6726], ["B", 0.668, 0.3947, 0.598], ["O", 0.8683, 0.5515, 0.4802], ["B", 0.733, 0.0698, 0.9162], ["O", 0.7713, 0.2847, 0.6789], ["O", 0.4936, 0.2722, 0.4881], ["B", 0.7886, 0.4818, 0.4685], ["B", 0.5282, 0.9514, 0.8637], ["O", 0.9222, 0.3874, 0.7017], ["B", 0.9032, 0.8431, 0.545], ["O", 0.3687, 0.3674, 0.9857], ["O", 0.8606, 0.1682, 0.8041], ["O", 0.859, 0.7774, 0.6667], ["B", 0.5903, 0.4813, 0.8861], ["O", 0.8168, 0.3698, 0.4604], ["O", 0.823, 0.4287, 0.7584], ["B", 0.4144, 0.9834, 0.9465], ["O", 0.1389, 0.5988, 0.9125], ["O", 0.7914, 0.0942, 0.8843], ["B", 0.6055, 0.8506, 0.6796], ["O", 0.0909, 0.9273, 0.8992], ["B", 0.6186, 0.6018, 0.4693], ["B", 0.9509, 0.0396, 0.6303], ["B", 0.8909, 0.0367, 0.5163], ["B", 0.3705, 0.5281, 0.6508], ["O", 0.5713, 0.5524, 0.9145], ["B", 0.4557, 0.7929, 0.5631], ["B", 0.2794, 0.0517, 0.5243], ["O", 0.2459, 0.4687, 0.9507], ["O", 0.2091, 0.9386, 0.5925], ["O", 0.6222, 0.0988, 0.9157], ["O", 0.3882, 0.396, 0.5243], ["O", 0.8614, 0.794, 0.5763], ["B", 0.5732, 0.1958, 0.4898], ["B", 0.9579, 0.1333, 0.819], ["O", 0.4473, 0.0921, 0.9459], ["O", 0.7415, 0.6514, 0.914], ["B", 0.9548, 0.2393, 0.6206], ["B", 0.2621, 0.9389, 0.6781], ["O", 0.1417, 0.5594, 0.6421], ["B", 0.9276, 0.8628, 0.6622], ["O", 0.2368, 0.0069, 0.8669], ["O", 0.6819, 0.2343, 0.7956], ["O", 0.1104, 0.552, 0.5772], ["O", 0.5633, 0.4313, 0.6051], ["O", 0.7744, 0.6741, 0.6187], ["O", 0.2984, 0.5419, 0.6804], ["B", 0.0981, 0.8446, 0.7039], ["O", 0.4224, 0.9762, 0.8724], ["O", 0.51, 0.5815, 0.4696], ["O", 0.0375, 0.562, 0.5166], ["O", 0.4764, 0.2621, 0.6218], ["O", 0.9998, 0.4089, 0.4788], ["O", 0.1482, 0.1091, 0.914], ["O", 0.8903, 0.9581, 0.6464], ["B", 0.3246, 0.4633, 0.7535], ["B", 0.9418, 0.4603, 0.958], ["O", 0.0092, 0.2207, 0.9423], ["B", 0.1222, 0.5357, 0.5393], ["B", 0.2973, 0.2447, 0.8491], ["O", 0.8005, 0.1033, 0.5142], ["O", 0.1075, 0.1301, 0.4502], ["O", 0.4994, 0.9055, 0.947], ["B", 0.8317, 0.5888, 0.9137], ["O", 0.957, 0.7865, 0.5173], ["B", 0.95, 0.4966, 0.5062], ["B", 0.92, 0.4163, 0.739], ["B", 0.0877, 0.8315, 0.773], ["O", 0.3631, 0.1572, 0.8592], ["O", 0.3952, 0.3703, 0.9196], ["B", 0.3183, 0.4736, 0.5391], ["O", 0.0903, 0.8654, 0.4749], ["O", 0.5555, 0.9339, 0.6605], ["O", 0.9403, 0.2263, 0.4652], ["O", 0.9275, 0.3309, 0.6399], ["O", 0.5854, 0.0765, 0.7729], ["O", 0.615, 0.1525, 0.4556], ["B", 0.9021, 0.819, 0.8797], ["O", 0.6228, 0.4185, 0.7491], ["B", 0.8699, 0.027, 0.8698], ["B", 0.1797, 0.2163, 0.5284], ["O", 0.8901, 0.9543, 0.5421], ["O", 0.9574, 0.7966, 0.9134], ["B", 0.7276, 0.4096, 0.8409], ["O", 0.0226, 0.4306, 0.755], ["B", 0.3359, 0.3993, 0.9498], ["B", 0.5229, 0.3647, 0.7533], ["O", 0.6011, 0.1525, 0.9801], ["O", 0.208, 0.8692, 0.7021], ["B", 0.1374, 0.5344, 0.9467], ["B", 0.2504, 0.639, 0.7761], ["O", 0.2354, 0.0914, 0.7902], ["O", 0.0813, 0.2167, 0.5118], ["O", 0.4105, 0.4247, 0.6467], ["B", 0.1587, 0.0149, 0.8942], ["B", 0.5152, 0.1787, 0.6434], ["O", 0.4873, 0.9634, 0.4887], ["B", 0.1235, 0.3035, 0.5881], ["B", 0.4105, 0.3845, 0.8813], ["O", 0.5043, 0.4291, 0.8683], ["B", 0.6934, 0.0748, 0.5197], ["B", 0.9868, 0.8294, 0.4835], ["O", 0.148, 0.3884, 0.6116], ["O", 0.1984, 0.2355, 0.8319], ["O", 0.3122, 0.9492, 0.9511], ["O", 0.8906, 0.7401, 0.8534], ["O", 0.666, 0.701, 0.4719], ["B", 0.1344, 0.4994, 0.6101], ["B", 0.4597, 0.9892, 0.6639], ["O", 0.5776, 0.8708, 0.8854], ["B", 0.2124, 0.614, 0.8865], ["O", 0.0778, 0.8548, 0.9616], ["O", 0.0542, 0.7645, 0.8016], ["O", 0.2101, 0.978, 0.5084], ["B", 0.4057, 0.3406, 0.492], ["B", 0.7652, 0.7468, 0.6481], ["O", 0.9104, 0.853, 0.4555], ["O", 0.0322, 0.2412, 0.5927], ["B", 0.1538, 0.9879, 0.6211], ["B", 0.5984, 0.187, 0.7764], ["O", 0.4342, 0.7921, 0.7463], ["B", 0.4843, 0.3733, 0.6239], ["O", 0.2797, 0.6328, 0.8618], ["B", 0.0894, 0.1466, 0.9445], ["O", 0.465, 0.6828, 0.5682], ["B", 0.2273, 0.983, 0.7812], ["O", 0.9579, 0.0671, 0.8501], ["B", 0.3401, 0.0498, 0.8652], ["B", 0.8706, 0.3343, 0.6737], ["O", 0.4223, 0.4106, 0.7478], ["O", 0.1152, 0.6456, 0.4476], ["O", 0.8878, 0.4378, 0.5344], ["B", 0.5588, 0.1143, 0.9464], ["O", 0.1287, 0.9328, 0.7812], ["O", 0.4474, 0.0919, 0.6496], ["O", 0.3729, 0.9364, 0.6802], ["O", 0.5225, 0.2534, 0.7599], ["O", 0.7912, 0.3167, 0.8411], ["O", 0.2044, 0.0072, 0.6548], ["O", 0.3312, 0.571, 0.7647], ["O", 0.8993, 0.5681, 0.8841], ["O", 0.6176, 0.1598, 0.5223], ["O", 0.6168, 0.1848, 0.66], ["O", 0.3427, 0.0222, 0.5541], ["O", 0.0515, 0.1541, 0.8001], ["O", 0.6476, 0.6058, 0.9744], ["B", 0.0427, 0.8615, 0.925], ["O", 0.6834, 0.5054, 0.4625], ["B", 0.1606, 0.1578, 0.8077], ["O", 0.3984, 0.6125, 0.6272], ["O", 0.5821, 0.9995, 0.8346], ["B", 0.4067, 0.608, 0.5887], ["B", 0.1995, 0.8916, 0.4847], ["B", 0.6983, 0.2572, 0.6512], ["O", 0.2175, 0.4934, 0.5237], ["O", 0.0553, 0.8067, 0.7368], ["O", 0.5748, 0.7395, 0.9365], ["B", 0.5786, 0.9883, 0.7962], ["O", 0.6021, 0.8409, 0.7178], ["O", 0.6644, 0.7783, 0.6586], ["O", 0.5284, 0.8459, 0.541], ["O", 0.7304, 0.4507, 0.5733], ["O", 0.3464, 0.361, 0.4587], ["O", 0.708, 0.305, 0.6163], ["B", 0.9235, 0.3318, 0.4699], ["B", 0.6398, 0.631, 0.9327], ["O", 0.8571, 0.918, 0.8741], ["O", 0.8624, 0.5388, 0.9478], ["B", 0.1869, 0.5404, 0.677], ["B", 0.7157, 0.4322, 0.7708], ["B", 0.9314, 0.636, 0.8558], ["O", 0.1407, 0.6038, 0.9808], ["O", 0.9784, 0.055, 0.4924], ["O", 0.0501, 0.0207, 0.6143], ["O", 0.6985, 0.4604, 0.8083], ["B", 0.5544, 0.9272, 0.5164], ["O", 0.8947, 0.3919, 0.9844], ["O", 0.3245, 0.932, 0.7725], ["B", 0.31, 0.9349, 0.5764], ["O", 0.8435, 0.6058, 0.5611], ["O", 0.2821, 0.8421, 0.4673]]}, "definitions": "The barrier for holes is the channel's valence edge less the insulator's, and that for electrons is the insulator's conduction edge less the channel's. By our own rule, the glass's valence edge passes over one filled level for every 20 anions, which in oxides usually puts it 0.2 to 0.7 eV under the highest, and with nitrogen can put it further. Its conduction edge passes over up to as many empty levels that are spread over fewer than ten atoms.", "run_times": ["r²SCAN and HSE06 on the channel's crystal in our DFT code (8 atoms): 52 s on 16 vCPUs (AMD EPYC).", "melt, quench and vibrations of the glass with PET-MAD, 6 runs (130 atoms): 1,594 to 1,760 s each on 4 vCPUs (Intel Xeon).", "r²SCAN relaxation of the glass in our DFT code, 6 runs (130 atoms): 505 to 1,236 s each on 16 vCPUs (AMD EPYC, Intel Xeon).", "levels of the glass in our DFT code, once with HSE06 and twice with dielectric-dependent PBE0, 6 runs (130 atoms): 222 to 370 s each on 16 vCPUs (AMD EPYC, Intel Xeon).", "melt and quench of the insulator on the channel with PET-MAD, 10 runs (295 atoms): 1,273 to 2,359 s each on 16 vCPUs (AMD EPYC, Intel Xeon).", "r²SCAN relaxation of the stack in our DFT code, 10 runs (295 atoms): 361 to 759 s each on 16 vCPUs (Intel Xeon)."]}